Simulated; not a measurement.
{"formula": "Ba3Al2(HPO3)6", "space_group": "R-3", "property": "elastic stiffness", "method": {"name": "r²SCAN, from the stresses under strains of about 1% with the atoms relaxed, at 0 K", "program": "dft", "known_error": "In our tests of r²SCAN on semiconductors and insulators without moments, the bulk modulus was typically 6% from the measured one (167 crystals), and the shear modulus 4%, mostly too high (57)."}, "notes": ["The constants are the independent ones, in Voigt's notation, with x along a and y in the plane of a and b.", "The first three moduli are a polycrystal's, as Hill's means of Reuss's and Voigt's bounds, and they give the sound speeds and the Debye temperature. The hydrostatic bulk modulus is a single crystal's, in the limit of zero pressure. The minimum conductivity is Cahill's estimate of what vibrations alone would carry in the same solid fully disordered, at high temperature, and isn't the crystal's.", "An elastically stable crystal can still have unstable vibrations.", "The remaining notes are on the crystal's structure and ground state.", "The gap in r²SCAN is typically 20 to 30% too narrow, by our tests."], "values": {"bulk_modulus_GPa": 68.4, "shear_modulus_GPa": 38.0, "young_modulus_GPa": 96.3, "poisson_ratio": 0.27, "elastically_stable": true, "elastic_constants_GPa": {"C11": 104, "C12": 37.0, "C13": 49.9, "C33": 149, "C44": 43.6, "C14": -2.4, "C15": 4.2}, "density_g_per_cm3": 3.58, "hydrostatic_bulk_modulus_GPa": 66.9, "bulk_modulus_bounds_GPa": [66.9, 70.0], "shear_modulus_bounds_GPa": [37.4, 38.7], "universal_anisotropy_index": 0.23, "bulk_over_shear_modulus": 1.8, "young_moduli_along_x_y_z_GPa": [81.4, 81.4, 113], "linear_compressibilities_along_x_y_z_per_TPa": [6.2, 6.2, 2.56], "longitudinal_sound_speed_km_per_s": 5.77, "transverse_sound_speed_km_per_s": 3.26, "mean_sound_speed_km_per_s": 3.63, "debye_temperature_K": 465, "minimum_lattice_thermal_conductivity_W_per_m_K": 1.3}, "structure": {"cell": {"a": 15.614, "c": 12.468}, "sites": [["Ba", "18f", 0.0088, 0.2604, 0.9173], ["Al", "3a", 0, 0, 0], ["Al", "9e", 0.5, 0, 0], ["H", "18f", 0.0259, 0.8832, 0.5606], ["H", "18f", 0.0347, 0.9296, 0.7521], ["P", "18f", 0.0203, 0.1511, 0.1799], ["P", "18f", 0.05, 0.808, 0.5519], ["O", "18f", 0.0276, 0.5263, 0.2854], ["O", "18f", 0.0406, 0.2877, 0.4053], ["O", "18f", 0.0468, 0.8112, 0.8584], ["O", "18f", 0.058, 0.1152, 0.0853], ["O", "18f", 0.0614, 0.7942, 0.4322], ["O", "18f", 0.1109, 0.5568, 0.91]], "relaxed_in": "r²SCAN", "starting_structure": "a measured one from the Crystallography Open Database"}, "ground_state": {"method": "r²SCAN", "program": "dft", "energy_above_hull_meV_per_atom": 0, "magnetic_order": "none"}, "run_times": {"this_property": ["r²SCAN relaxation in a fixed cell for the elastic constants, 5 runs (70 atoms, 3×3×3 k-mesh): from 26 s (4 steps) to 2.0 min (6 steps) on 16 vCPUs (Intel Xeon), summing to 6.6 min."]}}